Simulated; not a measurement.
{"formula": "TlHgPS4", "space_group": "P2_1/m", "property": "effective masses", "method": {"name": "r²SCAN+rVV10 without spin–orbit coupling or phonons, as the bare bands' conductivity masses, averaged over each edge's carriers at 300 K", "program": "The DFT code and BoltzTraP2 26.3.1", "known_error": "In our tests against HSE06 with spin–orbit coupling, r²SCAN's mean masses were 8% off for the electrons of 12 semiconductors and 13% off for the holes of nine, which were mostly too light."}, "notes": ["A carrier's mass is the harmonic mean over directions.", "The distance to the next band is the least at one k-point, among the states within 0.1 eV of the edge.", "Spin–orbit coupling on its heavy atoms can change the masses markedly.", "Coordinates of k are in the reciprocal axes of the conventional cell.", "The remaining notes are on the crystal's structure and ground state.", "The gap in r²SCAN+rVV10 is typically 20 to 30% too narrow, by our tests."], "caution": "The crystal's structure or ground state is in some doubt; see the notes after the results.", "structure": {"cell": {"a": 6.111, "b": 6.814, "c": 8.508, "beta": 106.62}, "sites": [["Tl", "2e", 0.2318, 0.25, 0.07], ["Hg", "2e", 0.2307, 0.25, 0.5492], ["P", "2e", 0.8111, 0.25, 0.6994], ["S", "2e", 0.5823, 0.25, 0.4665], ["S", "2e", 0.6675, 0.25, 0.8827], ["S", "4f", 0.0313, 0.0139, 0.7181]], "relaxed_in": "r²SCAN+rVV10", "starting_structure": "a calculated one from the Alexandria database"}, "values": {"electron_mass_mₑ": 0.58, "electron_masses_by_direction_mₑ": {"along b": 0.42, "at 8° from [10−1]": 0.43, "at 21° from the normal to the bc plane": 2.0}, "electron_density_of_states_mass_mₑ": 0.76, "effective_density_of_conduction_states_at_300_K_per_cm3": 1.7e+19, "conduction_bottom_at": "zone-boundary point k = (0, 0, 0.5)", "distance_to_the_next_conduction_band_eV": 0.64, "hole_mass_mₑ": 1.5, "hole_masses_by_direction_mₑ": {"along b": 0.56, "at 2° from a": 5.1, "at 2° from the normal to the ab plane": 26}, "hole_density_of_states_mass_mₑ": 3.8, "effective_density_of_valence_states_at_300_K_per_cm3": 1.9e+20, "valence_top_at": "zone-boundary point k = (0.5, 0, 0)", "distance_to_the_next_valence_band_eV": 0.0}, "ground_state": {"method": "r²SCAN+rVV10", "program": "dft", "energy_above_hull_meV_per_atom": 38, "magnetic_order": "none"}, "notes_on_the_results": {"notes": ["The remaining notes are on the crystal's structure and ground state.", "The crystal's relaxation moved far from the starting structure.", "The crystal's strongest bonds, judged by their lengths, formed layers before its relaxation, and now form a three-dimensional network."]}, "run_times": {"this_property": ["r²SCAN+rVV10 single point with band energies, 6 runs (14 atoms, 30 k-points): from 10 s (bands at 102 k-points) to 20 s (bands at 320 k-points) on 16 vCPUs, summing to 88 s.", "BoltzTraP2, band interpolation and Boltzmann transport (14 atoms, 6 bands, 656 irreducible k-points): 17 s on 4 vCPUs (Intel Xeon).", "Together these used 25 vCPU-minutes."]}}